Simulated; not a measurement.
{"formula": "W", "space_group": "Im-3m", "property": "dilute substitutional solute", "of": {"solute": "Y"}, "method": {"name": "r²SCAN supercell, relaxed in a fixed cell and corrected for its strain", "program": "dft", "known_error": "In pure non-magnetic metals, plain r²SCAN missed 22 measured heats of solution by 0.13 eV on average and up to 0.5, 32 changes of volume by 0.6 Å³ and up to 3.8, with transition metals' the worst, and 18 bindings with a vacancy by 0.07 eV and up to 0.2, and all three heats at saturation were 0.3 to 0.7 eV too high."}, "notes": ["One atom of Y took the place of one of W in a supercell of 54 atoms that repeats every 9.5 Å, and the atoms were relaxed in the fixed cell.", "No site between the atoms was calculated. Each relaxation kept its starting symmetry, so a lower form with less would have been missed. Zero-point motion and the entropy of vibrations are left out.", "The values leave out spin–orbit coupling."], "structure": {"cell": {"a": 3.169}, "sites": [["W", "2a", 0, 0, 0]], "relaxed_in": "r²SCAN", "starting_structure": "a measured one from the Crystallography Open Database"}, "values": {"replaces": "W", "heat_of_solution_from_its_element_eV": 2.37, "heat_of_solution_at_saturation_eV": 2.37, "change_of_volume_Å3_per_solute_atom": 6.5, "strongest_binding_with_a_neighbouring_vacancy_eV": 0.7}, "ground_state": {"method": "r²SCAN", "program": "dft", "energy_above_hull_meV_per_atom": 0, "magnetic_order": "none"}, "notes_on_the_results": {"notes": ["Its heat of solution is 2.37 eV, counted from hcp Y (space group P6_3/mmc, ferromagnetic in r²SCAN, unlike the real metal; the moments lower it by about 40 meV per atom). None of the compounds of Y that were calculated would form first, so the heat at saturation is the same. The higher that is, the less dissolves.", "Relaxing moves the nearest atoms: 14 W by 0.05 Å outwards on average. By the cell's stress and the host's bulk modulus, each atom of Y would swell the crystal by 6.5 Å³, or 41% of a mean atom's volume. For the fixed cell's strain, 0.03 eV has been taken off its energy there. No moment was put on the solute.", "Its binding energy with a vacancy of W at 2.74 Å is 0.70 eV, so they attract. There the Y moves 0.38 Å towards the empty site. With other neighbours it is −0.34 eV for W at 3.17 Å. Each is counted from the solute and the vacancy in cells of their own, with every cell corrected for its strain."]}, "run_times": {"this_property": ["Choice of a supercell: 3 s on 16 vCPUs (Intel Xeon).", "r²SCAN single point, 3 runs (1 atom, 24×24×24 k-mesh): 5 s each on 4 vCPUs (AMD EPYC), summing to 15 s.", "r²SCAN single point, 8 runs: from 20 s (54 atoms, 3×3×3 k-mesh, spin-polarised) to 2.6 min (53 atoms, 256 k-points) on 16 vCPUs (AMD EPYC), summing to 9.3 min.", "r²SCAN relaxation in a fixed cell, 8 runs (3×3×3 k-mesh): from 15 s (54 atoms, 4 steps) to 58 s (53 atoms, 6 steps) on 16 vCPUs (AMD EPYC), summing to 4.5 min.", "Together these used 3.7 vCPU-hours.", "Its runs, timed or not, include those on the perfect crystal, but not any shared ones behind its elements' energies and its competing phases."]}}